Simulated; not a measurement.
{"formula": "BaCaAuBi", "space_group": "F-43m", "property": "refractive index and optical absorption", "method": {"name": "r²SCAN+rVV10 by independent particles, moved to HSE06's gap, without excitons, local fields, phonons or spin–orbit coupling", "program": "dft", "known_error": "In our tests on 54 crystals with direct gaps over 1.2 eV, it missed the refractive index measured below the gap by 3% on average, while Abbe numbers were about a quarter too high, and absorption near the edge was often only half the measured."}, "notes": ["The onsets share the error of HSE06's gap. In our tests on 56 compounds of Tl, Pb or Bi, HSE06 without spin–orbit coupling missed the measured gap by 0.5 eV on average, and was usually too wide.", "Coordinates of k are in the reciprocal axes of the conventional cell.", "The remaining notes are on the crystal's structure and ground state.", "Without spin–orbit coupling, the gap in r²SCAN+rVV10 of a compound of Pb, Bi or Po can be far wider than the real one, as it is in PbTe and Bi₂Te₃.", "With spin–orbit coupling a gap in r²SCAN+rVV10 is usually too narrow, so it needn't be nearer the real one than the gap without."], "caution": "Some of these results are doubtful; see the notes after them.", "structure": {"cell": {"a": 7.942}, "sites": [["Ba", "4a", 0, 0, 0], ["Ca", "4b", 0.5, 0.5, 0.5], ["Au", "4c", 0.25, 0.25, 0.25], ["Bi", "4d", 0.75, 0.75, 0.75]], "relaxed_in": "r²SCAN+rVV10", "starting_structure": "a calculated one from the Alexandria database"}, "values": {"refractive_index_at_long_wavelengths": 4.78, "electronic_permittivity": 22.9, "refractive_index_at_589_nm": 4.03, "abbe_number": null, "onset_of_direct_absorption_at_1_per_μm_eV": 1.03, "onset_above_band_gap_eV": 0.4, "onset_of_direct_absorption_at_10_per_μm_eV": 1.03, "direct_absorption_at_589_nm_per_μm": 46, "efficiency_of_an_ideal_solar_cell_0.5_μm_thick_by_direct_absorption_percent": 15.1}, "ground_state": {"method": "r²SCAN+rVV10", "program": "dft", "energy_above_hull_meV_per_atom": 84, "magnetic_order": "none"}, "notes_on_the_results": {"notes": ["Every transition is moved up by 0.02 eV, which makes the least direct gap 1.03 eV, as in HSE06. The band gap in HSE06 is 0.63 eV, and without phonons nothing is absorbed between the two.", "The transition across r²SCAN+rVV10's least direct gap, at a point near k = (0.42, 0.03, 0), is allowed: its Kane energy 2|p|²/m is 6.19 eV, as a mean over polarisations.", "Up to 8 eV, the mean ε₂, smoothed by 0.1 eV, has peaks of 49 at 1.2 eV, 21 at 2.3 eV and 8.4 at 5.4 eV.", "Light of 589 nm lies above the direct gap, so the index there is the real part of a complex one, which we haven't tested and which can change fast with the wavelength. The index doesn't rise from 656 nm to 486, where it is 3.18 and 2.74, so it has no Abbe number.", "Sunlight (AM1.5G) offers 61.3 mA/cm² above the band gap of 0.63 eV, of which a film 500 nm thick on a mirror, with no reflection at its front, absorbs 46.8 by direct transitions. With only the radiative loss of a perfect absorber with that gap, a film's efficiency would be 15.1%.", "Spin–orbit coupling, which is left out, narrows the least direct gap by 0.36 eV, and may move the onsets by as much. A solar cell's efficiency could be far from this one."]}, "run_times": {"this_property": ["HSE06 single point with band energies (4 atoms, 5×5×5 k-mesh, bands at 3 k-points): 20 s on 16 vCPUs (AMD EPYC).", "r²SCAN+rVV10 single point with independent-particle optics, 2 runs (4 atoms, 7×7×7 k-mesh): 14 s (1 k-point for the optics, 18 empty bands) and 64 s (33 empty bands, k·p interpolation between the k-points) on 4 vCPUs (AMD EPYC).", "Together these used 11 vCPU-minutes."]}}